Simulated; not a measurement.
{"formula": "ZrTi3", "space_group": "Cmcm", "property": "electric field gradients and quadrupole couplings", "method": {"name": "r²SCAN", "program": "dft", "known_error": "In our tests on 74 crystals, 83 quadrupole couplings of various elements lay typically 10% from the measured ones, and within 25% four times in five, though small ones can be far off."}, "notes": ["The gradients are for atoms at rest. Vzz is the tensor's principal value of largest size. A coupling is the size of eQVzz/h, for the isotope's tabulated quadrupole moment Q (Stone, IAEA, INDC(NDS)-0833, 2021). A site's number counts its element's sites in the structure's order."], "caution": "Some of these results are doubtful; see the notes after them.", "values": {"sites": {"Zr": {"Vzz_1e21_V_per_m2": 6.68, "asymmetry": 0.16, "isotope": "91Zr", "quadrupole_coupling_size_MHz": 28.4, "highest_NQR_line_MHz": 8.48}, "Ti1": {"Vzz_1e21_V_per_m2": 1.12, "asymmetry": 0.62, "Vzz_axis": "along c", "isotope": "49Ti", "quadrupole_coupling_size_MHz": 6.67, "highest_NQR_line_MHz": 1.37}, "Ti2": {"Vzz_1e21_V_per_m2": 1.72, "asymmetry": 0.52, "Vzz_axis": "along c", "isotope": "49Ti", "quadrupole_coupling_size_MHz": 10.3, "highest_NQR_line_MHz": 2.14}}}, "structure": {"cell": {"a": 6.063, "b": 10.429, "c": 4.777}, "sites": [["Zr", "4c", 0, 0.0885, 0.25], ["Ti", "4c", 0, 0.5861, 0.25], ["Ti", "8g", 0.2444, 0.3324, 0.25]], "relaxed_in": "r²SCAN", "starting_structure": "a calculated one from the Open Quantum Materials Database"}, "ground_state": {"method": "r²SCAN", "program": "dft", "energy_above_hull_meV_per_atom": 71, "magnetic_order": "none"}, "notes_on_the_results": {"notes": ["At Zr, a coarser mesh of k-points may change the gradient by up to a quarter, or by 0.04 × 10²¹ V/m² where it is small.", "The remaining notes are on the crystal's structure and ground state.", "Another structure of this formula, one from the Materials Project in space group P6_3/mmc, lies 27 meV per atom below the crystal."]}, "run_times": {"this_property": ["r²SCAN single point with electric field gradients, 2 runs (8 atoms): 15 s (1,176 k-points) and 24 s (2,640 k-points) on 16 vCPUs (Intel Xeon)."]}}